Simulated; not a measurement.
{"title": "Ligand's removal by a reducing agent's fragment, on bare Rh(111): first BF₃ dissociates at its bond to F; and in this step the two parts join again and leave", "sort": "ligand's removal by a reducing agent's fragment", "process": "Steps of this sort occur in the reducing step of a metal's deposition. These molecules and this surface are one of many combinations that were calculated for comparison, and need not be a working process.", "equation": "F* + BF₂* → BF₃", "notation": "A star marks what is bound to the surface.", "surface": "bare Rh(111), carrying the product of BF₃ → BF₂* + F*. Its B atom is bonded to two Rh of the face's own", "molecules": ["BF₃, boron trifluoride"], "series": [{"series": "on several surfaces: first BF₃ dissociates at its bond to F; and in this step the two parts join again and leave", "what_changes": "the surface", "here": "bare Rh(111)"}], "method": {"slab": "The slab was cut from the bulk crystal, with 4 atomic layers. The lowest 2 are held at the bulk's places. The cell has r²SCAN+rVV10's own lattice constants. For this record DFT relaxed all but the 32 held atoms of the slab's 68 (Rh₆₄BF₃), in a periodic cell of 10.71 by 10.71 Å at 120° (0.99 nm²) that is 22.5 Å high.", "dft": "Plane-wave PAW DFT in our DFT code, with a cutoff of 570 eV (around which the plane waves fade out), a 3×3 mesh of k-points centred on Γ, Gaussian smearing of 0.2 eV and a dipole correction. Each gas is one molecule in a box, at the same cutoff. Structures were converged on r²SCAN+rVV10's own forces, to 0.03 eV/Å unless a doubt says otherwise, by our optimiser, in which a learned potential only chooses the next point. Each energy is then a single point with a search for lower electronic states, magnetic ones included. That search keeps the metal's magnetic order.", "search": "Paths were searched with the potential PET-MAD (PET-MAD-S 1.6, learned from r²SCAN without spin), with D3(BJ) added. From 1 choice of reacting atoms it relaxed 190 poses with the bonds half made, tried to climb from 2 of them to saddles, and drove the bonds from 20 other starts, and found 22 paths, repeats included. A second learned potential made 118 further searches for saddles. 6 of the lowest paths were then tried in DFT. The record gives one that runs downhill from the gas if there is one, and otherwise the lowest, preferring those without side reactions. Each saddle has a negative curvature in DFT, and was followed down on both sides. A lower path, or another reaction altogether, may exist.", "zero_point_terms": "They are harmonic, from the vibrations of 8 atoms at and around the reacting bonds, with all the others held. Each is for r²SCAN+rVV10's own states, and needn't suit a method whose value is between others."}, "known_errors": ["This sort of step hasn't been checked against measurements. Where 17 of our saddles' energies from the gas were set against experiments, mostly for small molecules on silicon and metals, r²SCAN+rVV10 was off by 0.38 eV on average (70% of their mean size), and too low in 16. On the same structures the error was 0.30 eV (55%) in rev-vdW-DF2, 0.28 eV (51%) in RPBE.", "In 97 random steps of this kind, searched with one potential, a second search with twice the tries found a path more than 0.1 eV lower, or one with no barrier, in 16, where barriers averaged 0.9 eV. Three slower ones hadn't ended, and neither search can find a mechanism that wasn't among its routes.", "On our structures, mostly of non-metals, VASP's single points repeated 133 of r²SCAN+rVV10's barriers to 0.008 eV on average (1% of their mean size), and 159 reaction energies to 0.012 eV (1%). A finer k-mesh moved such values by under 0.01 eV on average (under 1%), and by 0.17 eV at most.", "Energies are electronic ones, extrapolated to no smearing, with no zero-point, thermal or entropy terms and no spin–orbit coupling. They hold for this slab and coverage, and the slab's size wasn't varied for this case."], "doubts": ["Some of these results are doubtful; see the notes after them."], "reacting_bonds": {"site_and_mechanism": "from neighbouring sites", "bonds_to_form": ["B65–F67"], "bonds_free_to_break_or_stay": ["B65–Rh50", "B65–Rh55", "F67–Rh55", "F67–Rh56", "F67–Rh60"]}, "outcome": "One saddle was found on the path. The path's largest rise is from the path's end to the products apart.", "values": [{"quantity": "barrier", "definition": "The energy of the saddle less that of the surface before the step.", "eV": {"r²SCAN+rVV10": 0.14, "rev-vdW-DF2": 0.08, "RPBE": 0.01}, "agreement": "The slab's 2 methods with dispersion span 0.06 eV, or 43% of r²SCAN+rVV10's value.", "zero_point_term_to_add_eV": {"r²SCAN+rVV10": 0.01}}, {"quantity": "reverse barrier", "definition": "The energy of the saddle less that of the path's end.", "eV": {"r²SCAN+rVV10": 0.98, "rev-vdW-DF2": 1.04, "RPBE": 1.31}, "agreement": "The slab's 2 methods with dispersion span 0.06 eV, or 6% of r²SCAN+rVV10's value.", "zero_point_term_to_add_eV": {"r²SCAN+rVV10": -0.06}}, {"quantity": "largest rise", "definition": "Each method's own largest rise from one state to a later one, between the reactants and the products, among the states that it calculated. In r²SCAN+rVV10 it's from the path's end to the products apart.", "eV": {"r²SCAN+rVV10": 0.36, "rev-vdW-DF2": 0.18, "RPBE": 0.01}, "agreement": "The slab's 2 methods with dispersion span 0.18 eV, or 50% of r²SCAN+rVV10's value.", "zero_point_term_to_add_eV": {"r²SCAN+rVV10": 0.0}}, {"quantity": "reaction energy", "definition": "The energy of the products apart less that of the surface before the step. It's negative where the step releases energy. The surface after was relaxed from this path's end, and may not be in its lowest form.", "eV": {"r²SCAN+rVV10": -0.48, "rev-vdW-DF2": -0.78, "RPBE": -1.54}, "zero_point_term_to_add_eV": {"r²SCAN+rVV10": 0.06}}, {"quantity": "reaction energy before anything leaves", "definition": "The energy of the path's end less that of the surface before the step.", "eV": {"r²SCAN+rVV10": -0.84, "rev-vdW-DF2": -0.96, "RPBE": -1.3}, "zero_point_term_to_add_eV": {"r²SCAN+rVV10": 0.07}}, {"quantity": "desorption energy of what leaves", "definition": "The energy of the products apart less that of the path's end. It includes the surface's relaxation afterwards, and no barrier to it was searched for.", "eV": {"r²SCAN+rVV10": 0.36, "rev-vdW-DF2": 0.18, "RPBE": -0.25}, "zero_point_term_to_add_eV": {"r²SCAN+rVV10": 0.0}}], "rate_constants": {"about": "log₁₀ of rates in s⁻¹ over one saddle at one site, by harmonic transition-state theory. Each takes its method's energies, and r²SCAN+rVV10's quantum vibrations of the atoms that the zero-point terms cover, with those under 50 cm⁻¹ raised to that. The spread is that of the methods with dispersion. It isn't the whole error, since tunnelling, other paths, anharmonic motion and the other atoms' entropy are left out. None is given where a barrier is too low for the theory, or from a molecule that the method binds by under 3kT. They haven't been checked against measurements, and aren't rates of growth or etching.", "tables": [{"of": "From the surface before the step over the saddle. Another stretch of the step rises by more than this barrier, so the whole step can be slower.", "rates": [{"celsius": 100, "log10_per_second": {"r²SCAN+rVV10": 10.4, "rev-vdW-DF2": 11.3, "RPBE": null}, "spread_in_decades": 0.9}, {"celsius": 200, "log10_per_second": {"r²SCAN+rVV10": 10.9, "rev-vdW-DF2": 11.5, "RPBE": null}, "spread_in_decades": 0.6}, {"celsius": 300, "log10_per_second": {"r²SCAN+rVV10": 11.1, "rev-vdW-DF2": 11.7, "RPBE": null}, "spread_in_decades": 0.6}, {"celsius": 400, "log10_per_second": {"r²SCAN+rVV10": 11.3, "rev-vdW-DF2": 11.8, "RPBE": null}, "spread_in_decades": 0.5}]}, {"of": "Backwards from the path's end over the saddle. The molecule can desorb instead, so this doesn't rank gases by how readily they react.", "rates": [{"celsius": 100, "log10_per_second": {"r²SCAN+rVV10": -0.9, "rev-vdW-DF2": -1.7, "RPBE": null}, "spread_in_decades": 0.8}, {"celsius": 200, "log10_per_second": {"r²SCAN+rVV10": 1.8, "rev-vdW-DF2": 1.1, "RPBE": null}, "spread_in_decades": 0.7}, {"celsius": 300, "log10_per_second": {"r²SCAN+rVV10": 3.5, "rev-vdW-DF2": 3.0, "RPBE": null}, "spread_in_decades": 0.5}, {"celsius": 400, "log10_per_second": {"r²SCAN+rVV10": 4.7, "rev-vdW-DF2": 4.3, "RPBE": null}, "spread_in_decades": 0.4}]}]}, "notes": ["A separate search over sites and conformers found no product of this equation alone that lies more than 0.05 eV below this path's.", "In rev-vdW-DF2 the atoms' moments differ much from r²SCAN+rVV10's in the surface before the step, the saddle, the path's end and the surface after the step.", "In RPBE the atoms' moments differ much from r²SCAN+rVV10's in the surface before the step, the saddle, the path's end and the surface after the step."], "states": {"about": "All of these are r²SCAN+rVV10's, unless a key names another method. An atom's number is its place in the cell, and a bonded neighbour is any atom within about 1.3 times the sum of the covalent radii, which at a saddle can be a mere contact. Energies count from the surface before the step, with any arriving gas far away. An imaginary wavenumber is from DFT's curvature along a direction that the optimiser's model gave, so its size is a lower limit. Stiff vibrations are the harmonic ones above 1300 cm⁻¹, of the atoms around the reacting bonds alone. Atoms' moments are Hirshfeld's. Where a molecule has no bound empty level, its LUMO is a state of its box. A d band's centre is taken from 10 eV below the Fermi level to 5 eV above. The dipole is the whole cell's, and is positive where its positive end is on top.", "in_order": [{"state": "the surface before the step", "is": "a minimum", "energy_eV": 0.0, "lengths_Å": {"B65–F67": 3.03, "B65–Rh50": 2.11, "B65–Rh55": 2.32, "F67–Rh55": 2.21, "F67–Rh56": 2.25, "F67–Rh60": 2.2}, "bonded_neighbours_Å": {"Rh50": "B65 2.11, 9 Rh at 2.65 to 2.71", "Rh55": "F67 2.21, B65 2.32, 9 Rh at 2.65 to 2.75", "Rh56": "F67 2.25, 9 Rh at 2.60 to 2.75", "Rh60": "F67 2.20, 9 Rh at 2.60 to 2.73", "B65": "F68 1.34, F66 1.35, Rh50 2.11, Rh55 2.32", "F67": "Rh60 2.20, Rh55 2.21, Rh56 2.25"}, "bader_charges_e": {"Rh50": -0.16, "Rh55": 0.08, "Rh56": 0.12, "Rh60": 0.13, "B65": 1.68, "F67": -0.63}, "moments_muB": {"cell": 1.18, "Rh50": -0.18, "Rh55": -0.24, "Rh56": -0.35, "Rh60": -0.32, "B65": 0.0, "F67": -0.03}, "work_function_eV": 5.71, "d_band_centres_from_the_fermi_level_eV": {"Rh50": -2.15, "Rh55": -2.06, "Rh56": -1.99, "Rh60": -2.01}, "cell's_moment_by_method_muB": {"r²SCAN+rVV10": 1.2, "rev-vdW-DF2": 0.0, "RPBE": 0.0}, "dipole_e_Å": -0.27}, {"state": "the path's start", "is": "a minimum", "energy_eV": 0.01, "lengths_Å": {"B65–F67": 3.23, "B65–Rh50": 3.4, "B65–Rh55": 3.44, "F67–Rh55": 2.24, "F67–Rh56": 2.24, "F67–Rh60": 2.21}, "other_bonds_since_the_reactants": "Rh51–B65 formed"}, {"state": "the saddle", "is": "a saddle", "energy_eV": 0.14, "lengths_Å": {"B65–F67": 2.08, "B65–Rh50": 3.42, "B65–Rh55": 3.12, "F67–Rh55": 2.21, "F67–Rh56": 2.21, "F67–Rh60": 2.86}, "angles_deg": {"Rh50–B65–F67": 91, "Rh55–B65–F67": 45, "Rh55–F67–B65": 93, "Rh56–F67–B65": 93, "Rh60–F67–B65": 149}, "imaginary_wavenumber_per_cm": 229, "bonded_neighbours_Å": {"Rh50": "9 Rh at 2.64 to 2.69", "Rh55": "F67 2.21, 9 Rh at 2.63 to 2.73", "Rh56": "F67 2.21, 9 Rh at 2.63 to 2.72", "Rh60": "9 Rh at 2.62 to 2.73", "B65": "F68 1.33, F66 1.33, Rh51 2.06", "F67": "Rh55 2.21, Rh56 2.21"}, "bader_charges_e": {"Rh50": 0.01, "Rh55": 0.15, "Rh56": 0.15, "Rh60": 0.02, "B65": 1.89, "F67": -0.67}, "moments_muB": {"cell": 1.09, "Rh50": -0.43, "Rh55": -0.28, "Rh56": -0.28, "Rh60": -0.49, "B65": 0.0, "F67": -0.02}, "work_function_eV": 5.79, "dipole_e_Å": -0.31, "other_bonds_since_the_reactants": "Rh51–B65 formed"}, {"state": "the path's end", "is": "a minimum", "energy_eV": -0.84, "lengths_Å": {"B65–F67": 1.32, "B65–Rh50": 5.03, "B65–Rh55": 4.27, "F67–Rh55": 4.01, "F67–Rh56": 3.01, "F67–Rh60": 4.14}, "stiff_vibrations_per_cm": [1415, 1418], "bonded_neighbours_Å": {"Rh50": "9 Rh at 2.65 to 2.68", "Rh55": "9 Rh at 2.65 to 2.68", "Rh56": "9 Rh at 2.66 to 2.69", "Rh60": "9 Rh at 2.65 to 2.68", "B65": "F66 1.32, F68 1.32, F67 1.32", "F67": "B65 1.32"}, "bader_charges_e": {"Rh50": -0.05, "Rh55": -0.05, "Rh56": -0.04, "Rh60": -0.05, "B65": 2.5, "F67": -0.86}, "moments_muB": {"cell": 0.49, "Rh50": -0.46, "Rh55": -0.46, "Rh56": -0.45, "Rh60": -0.46, "B65": 0.0, "F67": 0.0}, "work_function_eV": 5.11, "dipole_e_Å": 0.06}, {"state": "the surface after the step", "is": "a minimum", "bonded_neighbours_Å": {"Rh50": "9 Rh at 2.66 to 2.68", "Rh55": "9 Rh at 2.66 to 2.68", "Rh56": "9 Rh at 2.66 to 2.68", "Rh60": "9 Rh at 2.66 to 2.68"}, "bader_charges_e": {"Rh50": -0.05, "Rh55": -0.05, "Rh56": -0.05, "Rh60": -0.05}, "moments_muB": {"cell": 0.5, "Rh50": -0.46, "Rh55": -0.46, "Rh56": -0.46, "Rh60": -0.46}, "work_function_eV": 5.22, "cell's_moment_by_method_muB": {"r²SCAN+rVV10": 0.5, "rev-vdW-DF2": 0.0, "RPBE": 0.0}, "dipole_e_Å": 0.01}, {"state": "the leaving gas", "is": "a molecule of BF₃", "lengths_Å": {"B65–F67": 1.31}, "stiff_vibrations_per_cm": [1461, 1462], "bonded_neighbours_Å": {"B65": "F68 1.31, F67 1.31, F66 1.31", "F67": "B65 1.31"}, "bader_charges_e": {"B65": 2.51, "F67": -0.83}, "homo_lumo_gap_eV": {"r²SCAN+rVV10": 10.2}}]}, "structures": {"about": "Positions in Å of the reacting groups and the atoms that hold them, with the vacuum along +z. The slab is periodic in its plane, so two bonded atoms may be printed a cell apart. The minima and saddles are r²SCAN+rVV10's.", "the path's start": "Rh50 4.01 -0.79 12.50; Rh51 2.66 1.53 12.57; Rh55 5.36 1.52 12.51; Rh56 3.99 3.88 12.51; Rh60 6.72 3.88 12.51; B65 2.62 1.51 14.59; F66 2.05 2.48 15.30; F67 5.38 3.11 14.09; F68 3.18 0.54 15.30", "the saddle": "Rh50 4.01 -0.79 12.50; Rh51 2.65 1.53 12.54; Rh55 5.34 1.54 12.52; Rh56 4.01 3.86 12.52; Rh60 6.73 3.89 12.49; B65 3.00 1.75 14.57; F66 2.39 2.72 15.25; F67 4.80 2.77 14.28; F68 3.51 0.74 15.27", "the path's end": "Rh50 4.02 -0.77 12.50; Rh51 2.68 1.54 12.50; Rh55 5.36 1.55 12.50; Rh56 4.02 3.87 12.50; Rh60 6.70 3.87 12.50; B65 2.70 3.07 15.47; F66 1.57 3.74 15.52; F67 3.85 3.72 15.50; F68 2.69 1.76 15.50"}, "notes_on_the_results": {"doubts": ["In r²SCAN+rVV10 this slab is slightly lower with weak magnetic moments, which are probably an artefact of the functional."]}, "run_times": ["search for the lowest product with the learned potential PET-MAD and D3(BJ), 2 runs (68 atoms): 84 to 359 s each on 16 vCPUs (AMD EPYC).", "first guesses at the step's saddles with the learned potential PET-MAD and D3(BJ), 2 runs (68 atoms): 165 to 235 s each on 16 vCPUs (AMD EPYC).", "relaxations with a learned potential, and not DFT, 2 runs (64 to 68 atoms): 4 to 38 s each on one shared H100.", "checks of the proposed structures with the learned potential PET-MAD and D3(BJ), 3 runs (68 atoms): 15 to 83 s each on 8 vCPUs (AMD EPYC, Intel Xeon).", "r²SCAN+rVV10 relaxation in our DFT code, with the learned potential PET-MAD choosing the steps, 9 runs (64 to 68 atoms): 209 to 1,729 s each on 16 vCPUs (AMD EPYC, AMD EPYC 9755, Intel Xeon).", "r²SCAN+rVV10 single point in our DFT code, with a search for lower electronic states, 12 runs (64 to 68 atoms): 394 to 1,966 s each on 16 vCPUs (AMD EPYC, Intel Xeon).", "r²SCAN+rVV10 relaxation of a molecule in our DFT code, with the learned potential PET-MAD choosing the steps, 2 runs (4 atoms): 33 to 55 s each on 8 vCPUs (Intel Xeon).", "r²SCAN+rVV10 single point of a molecule in our DFT code, with a search for lower electronic states, 2 runs (4 atoms): 36 to 90 s each on 8 vCPUs (Intel Xeon).", "search for the step's paths with the learned potential PET-MAD and D3(BJ) (68 atoms): 2,387 s on 16 vCPUs (AMD EPYC).", "searches for saddles and their ends with a learned potential, and not DFT, 3 runs (68 atoms): 1 to 73 s each on one shared H100.", "turning groups about their bonds, with no energies: 2 s on 4 vCPUs (Intel Xeon).", "r²SCAN+rVV10 search for saddles and their ends in our DFT code, with the learned potential PET-MAD choosing the steps (68 atoms): 16,154 s on 16 vCPUs (Intel Xeon).", "rev-vdW-DF2 single point of a molecule in our DFT code, with a search for lower electronic states (4 atoms): 13 s on 8 vCPUs (AMD EPYC).", "RPBE single point of a molecule in our DFT code, with a search for lower electronic states (4 atoms): 7 s on 8 vCPUs (AMD EPYC).", "rev-vdW-DF2 single point in our DFT code, with a search for lower electronic states (68 atoms): 386 s on 16 vCPUs (AMD EPYC).", "RPBE single point in our DFT code, with a search for lower electronic states (68 atoms): 180 s on 16 vCPUs (AMD EPYC).", "rev-vdW-DF2 single points on 3 structures in our DFT code, with a search for lower electronic states (68 atoms): 2,512 s on 16 vCPUs (Intel Xeon).", "RPBE single points on 3 structures in our DFT code, with a search for lower electronic states (68 atoms): 2,157 s on 16 vCPUs (Intel Xeon).", "r²SCAN+rVV10 force constants by finite differences in our DFT code, 4 runs (64 to 68 atoms): 1,576 to 6,860 s each on 16 vCPUs (AMD EPYC, Intel Xeon).", "r²SCAN+rVV10 force constants by finite differences in our DFT code (4 atoms): 69 s on 8 vCPUs (AMD EPYC)."]}